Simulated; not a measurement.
{"formula": "Nb5Ga2Sb", "space_group": "I4/mcm", "property": "electric field gradients and quadrupole couplings", "method": {"name": "r²SCAN", "program": "dft", "known_error": "In our tests on 74 crystals, 83 quadrupole couplings of various elements lay typically 10% from the measured ones, and within 25% four times in five, though small ones can be far off."}, "notes": ["The gradients are for atoms at rest. Vzz is the tensor's principal value of largest size. A coupling is the size of eQVzz/h, for the isotope's tabulated quadrupole moment Q (Stone, IAEA, INDC(NDS)-0833, 2021). A site's number counts its element's sites in the structure's order.", "Spin–orbit coupling is left out, which can move the gradients at and beside Sb. In our tests it moved some heavy elements' by next to nothing, and Bi's in Bi₂Se₃ by over half."], "caution": "Some of these results are doubtful; see the notes after them.", "structure": {"cell": {"a": 6.801, "c": 12.215}, "sites": [["Nb", "4c", 0, 0, 0], ["Nb", "16l", 0.1632, 0.6632, 0.148], ["Ga", "8h", 0.3681, 0.8681, 0], ["Sb", "4a", 0, 0, 0.25]], "relaxed_in": "r²SCAN", "starting_structure": "a calculated one from the Alexandria database"}, "values": {"sites": {"Nb1": {"Vzz_1e21_V_per_m2": 9.03, "asymmetry": 0.0, "isotope": "93Nb", "quadrupole_coupling_size_MHz": 69.9, "highest_NQR_line_MHz": 11.6}, "Nb2": {"Vzz_1e21_V_per_m2": 5.06, "asymmetry": 0.71, "isotope": "93Nb", "quadrupole_coupling_size_MHz": 39.1, "highest_NQR_line_MHz": 6.25}, "Ga": {"Vzz_1e21_V_per_m2": 4.21, "asymmetry": 0.48, "isotope": "69Ga", "quadrupole_coupling_size_MHz": 17.4, "highest_NQR_line_MHz": 9.04}, "Sb": {"Vzz_1e21_V_per_m2": 7.58, "asymmetry": 0.0, "Vzz_axis": "along c (towards a neighbouring Nb)", "isotope": "121Sb", "quadrupole_coupling_size_MHz": 99.5, "highest_NQR_line_MHz": 29.8}}}, "ground_state": {"method": "r²SCAN", "program": "dft", "energy_above_hull_meV_per_atom": 0, "magnetic_order": "none"}, "notes_on_the_results": {"notes": ["By Löwdin's projections, Sb's p orbital along the axis of Vzz holds 1.13 electrons, and the two across it 1.17 each on average. These counts move charge from anions to cations, so they compare only between sites with like neighbours, and to about 0.03 electron. In our tests an imbalance of under 0.2 electron followed the gradient poorly.", "At Nb1, Nb2 and Ga, a coarser mesh of k-points may change the gradient by up to a quarter, or by 0.04 × 10²¹ V/m² where it is small."]}, "run_times": {"this_property": ["r²SCAN single point with electric field gradients (16 atoms, 800 k-points): 15 s on 16 vCPUs (AMD EPYC).", "r²SCAN single point with electric field gradients (16 atoms, 300 k-points): 24 s on 4 vCPUs (AMD EPYC).", "r²SCAN single point (16 atoms, 300 k-points): 38 s on 4 vCPUs (AMD EPYC).", "Together these used 8.1 vCPU-minutes."]}}